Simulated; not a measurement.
{"formula": "Y6FeSn2", "space_group": "P-62m", "property": "magnetocrystalline anisotropy and orbital moments", "method": {"name": "r²SCAN with spin–orbit coupling, in the projected form, by second variation, summed by tetrahedra", "program": "dft", "known_error": "On 20 ferromagnetic metals in our tests, given their measured structures and orders, it had the measured easy direction for 16 and the anisotropy constant within a factor of two for 10, but another order can reverse its sign. r²SCAN has no unique form for spins that can tilt. On 60 random magnets with small cells, in the DFT code but with smearing, older PAW data and coarser k-meshes, the spin–orbit part in its multicollinear form, which we trust less, differed from the projected form's by a median of 21%, and had the other sign for 6. In the projected form, second variation came within 10% of self-consistent runs for 56 of the 58 of those that had both."}, "notes": ["The anisotropy is for 0 K, and includes the dipolar energy. We haven't tested the orbital moments against measurements.", "An element's sites are numbered as they come in the structure.", "The remaining notes are on the crystal's structure and ground state.", "r²SCAN puts the magnetic metals Cr, Fe and Co too low in energy beside many of their compounds, so one that has been made can seem unstable, most of all where that element is among its competing phases.", "r²SCAN can give a metal moments that are too large, or that the real one lacks, and can choose the wrong order."], "values": {"anisotropy_constant_MJ_per_m3": -0.05, "anisotropy_energy_meV_per_magnetic_atom": -0.078, "easy_plane_at_right_angles_to": "c", "direction_is_clear_of_the_k_point_error": true, "spin_magnetisation_T": 0.05, "orbital_moments_μB": {"spins along c": {"Y1": -0.015, "Y2": -0.006, "Fe": 0.047}, "spins along a": {"Y1": -0.007, "Y2": -0.009, "Fe": 0.056}}}, "structure": {"cell": {"a": 8.199, "c": 4.329}, "sites": [["Y", "3f", 0.4074, 0, 0], ["Y", "3g", 0.7598, 0, 0.5], ["Fe", "1a", 0, 0, 0], ["Sn", "2d", "1/3", "2/3", 0.5]], "relaxed_in": "r²SCAN", "starting_structure": "a calculated one from the Alexandria database"}, "ground_state": {"method": "r²SCAN", "program": "dft", "energy_above_hull_meV_per_atom": 42, "magnetic_order": "ferrimagnetic"}, "notes_on_the_results": {"notes": ["Spin–orbit coupling is added to the collinear state by second variation. In r²SCAN the spin moments within atomic spheres are Y1 0.28, Y2 0.28, Fe −2.94, Sn −0.03 μB.", "The spins lie in the plane at right angles to c. Along c they cost 0.078 meV per magnetic atom more, so K = −0.050 MJ/m³, to within about 0.007 from the k-points and how they are summed.", "In meV per magnetic atom, the energy along a less that along c is made of −0.063 from spin–orbit coupling in second variation with smearing, −0.012 from removing the smearing and −0.004 from the dipolar fields between the atoms (without a sample's shape). Half the change in each element's spin–orbit energy is Y +0.044, Fe −0.178, Sn +0.071. That splits what two elements cause together equally between them, and would add up to the first part if second order were exact.", "Orbital moments are means over a site's atoms, projected on orthogonalised (Löwdin) atomic orbitals, in second variation, and positive where parallel to the atom's spin.", "The anisotropy field 2|K|/M would be 2.43 T, but no field, magnetic hardness or energy product is given as a value where μ₀M is under 0.2 T.", "The dipolar part is summed over the spin density of the run without spin–orbit coupling. It leaves out each atom's field on itself, taking an atom to be all the points that lie nearest to it. With touching spheres as the atoms, it would be −0.008 meV per magnetic atom, in place of −0.004.", "In its projected form, r²SCAN sees the spin density only along the direction that is being tested, so a tilt of the spins away from that direction has no exchange field.", "The finest k-mesh has 1,800 points. The directions' energies are summed on it by tetrahedra, which have no smearing but converge more slowly with the k-mesh. The density, the spin and orbital moments and the elements' shares have a Gaussian smearing of 0.1 eV. The PAW data and the cutoff, of 561 eV, are the defaults of the DFT code."]}, "run_times": {"this_property": ["r²SCAN single point (9 atoms, 225 k-points, spin-polarised): 37 s on 4 vCPUs (Intel Xeon).", "NumPy and SciPy, dipolar sum over the spin density: 7 s on 4 vCPUs (Intel Xeon).", "r²SCAN single point with force-theorem magnetic anisotropy, continued from the converged state (9 atoms, 225 k-points, 1,800-point k-mesh for the non-self-consistent bands, spin-polarised): 3.2 min on 4 vCPUs (Intel Xeon).", "Together these used 16 vCPU-minutes."]}}